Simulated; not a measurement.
{"formula": "Mg3Co2Ga", "space_group": "Fd-3m", "property": "orbital make-up of the electronic states", "method": {"name": "r²SCAN, with Löwdin's projections of the states", "program": "our DFT code", "known_error": "In our tests on 61 crystals, our DFT code and VASP agreed within 0.05 eV on a centre and 1 point on a share nine times in ten, but another choice of orbitals often changes a share by 10 to 60% of itself, and typically moves a centre by 0.1 eV, or by 0.3 for an early metal's d and 0.7 for a metal's p."}, "notes": ["Our DFT code projects the states on free atoms' orbitals, made orthogonal by Löwdin's method, and our own script averages over energy, so counts and shares are approximate.", "A shell's centre is the mean energy of the middle 80% of its filled states, over all its element's atoms, and its marks are the means around their 10% and 90% points. Its count includes its share of the bonds, so a formally empty shell has one too.", "Energies are from the Fermi level, and states are counted down to −12 eV, or −17 for Ga 4s and Ga 4p. A shell may have gaps between its marks, so its centre is a mean and needn't be a level. Weight in a distant band can pull a mark far out, and the centre too.", "Densities of states are of both spins, and are converged to about 5%, except beside narrow peaks and in dips. Those at the Fermi level are averaged over about 0.1 eV, so beside a steep edge they take in its tail.", "The rest of the states lies in shells that aren't named, such as most elements' outer s, or in no orbital, as between the atoms. Most metals' empty p shells aren't projected on, so their neighbours' counts and shares take in part of that weight.", "The remaining notes are on the crystal's structure and ground state.", "r²SCAN puts the magnetic metals Cr, Fe and Co too low in energy beside many of their compounds, so one that has been made can seem unstable, most of all where that element is among its competing phases.", "r²SCAN can give a metal moments that are too large, or that the real one lacks, and can choose the wrong order."], "caution": "The crystal's structure or ground state is in some doubt; see the notes after the results.", "values": {"filled_shells": {"Co 3d": {"electrons_per_atom": 8.0, "centre_eV": -1.94, "lower_mark_eV": -3.6, "upper_mark_eV": -0.5}, "Ga 4s": {"electrons_per_atom": 1.4, "centre_eV": -7.12, "lower_mark_eV": -9.2, "upper_mark_eV": -2.5}, "Ga 4p": {"electrons_per_atom": 3.1, "centre_eV": -3.47, "lower_mark_eV": -5.8, "upper_mark_eV": -0.9}}, "states_at_the_fermi_level_per_eV_per_atom": 0.4, "mean_states_per_eV_per_atom_in_ranges_from_the_fermi_level": {"−1.5 to 0 eV": 0.92, "−0.3 to 0 eV": 0.52, "0 to 0.3 eV": 0.36, "0 to 1.5 eV": 0.47}, "shares_at_the_fermi_level_percent": {"Co 3d": 66, "Ga 4p": 10, "Ga 4s": 2, "the rest": 22}, "states_at_the_fermi_level_per_eV_per_atom_of_its_element": {"Co 3d": 0.79, "Ga 4s": 0.045, "Ga 4p": 0.24}}, "structure": {"origin_choice": 2, "cell": {"a": 11.515}, "sites": [["Mg", "48f", 0.4288, 0.125, 0.125], ["Co", "32e", 0.2033, 0.2033, 0.2033], ["Ga", "16c", 0, 0, 0]], "relaxed_in": "r²SCAN", "starting_structure": "a guess, made by putting other elements into another crystal's structure, and relaxing or resizing it with learned potentials"}, "ground_state": {"method": "r²SCAN", "program": "our DFT code", "energy_above_hull_meV_per_atom": 52, "magnetic_order": "ferrimagnetic"}, "notes_on_the_results": {"notes": ["Within 1.5 eV of the Fermi level the density of states, per eV and atom and averaged over about 0.1 eV, is highest (1.38) at −0.85 eV. Within 1.5 eV of the Fermi level it is lowest (0.31) at the upper end of that range.", "The remaining notes are on the crystal's structure and ground state.", "In its magnetic order, a distortion strains the crystal by up to 1.2% and shifts atoms by up to 0.05 Å, which is averaged out in the structure that is given."]}, "run_times": {"this_property": ["Our DFT code, r²SCAN single point with density of states (24 atoms, 6×6×6 k-mesh, 10×10×10 k-mesh for the density of states, spin-polarised): 3.4 min on 16 vCPUs (Intel Xeon)."]}}